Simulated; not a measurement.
{"formula": "Cd2IBr3", "space_group": "C2/m", "property": "relaxed structure and formation energy", "method": {"name": "r²SCAN+rVV10", "program": "dft", "known_error": "On layered crystals in our tests, it missed measured formation enthalpies by 0.08 eV per atom and volumes by 1.9% on average. Its competing phases and elements may have used any of our builds. Put on one zero, their energies agreed within 0.13 meV per atom in nine of ten, but about one magnetic run in fifty ended in another state."}, "notes": ["A learned potential took the relaxation's first steps, and DFT finished it. No distortion of lower symmetry was looked for, except any that an order of spins or orbitals brings, so the crystal may be unstable against one.", "The values with spin–orbit coupling rest on a further run, with no atom moved. All the others leave it out.", "The hull is built from a list of measured and predicted phases of these elements, in the same method. Most of those were relaxed by a learned potential and then loosely by DFT, which in a few left the potential's cell as it was.", "A label such as Cd1 counts that element's sites, in the structure's order.", "The formation energy is relative to hcp Cd, solid I₂ and solid Br₂.", "Our list of phases has no other structure of this formula, so none was compared.", "The gap of a halide in r²SCAN+rVV10 is typically 25 to 35% too narrow, by our tests."], "values": {"formation_energy_eV_per_atom": -0.955, "energy_above_hull_meV_per_atom": 8, "cohesive_energy_eV_per_atom": 2.38, "band_gap_eV": 2.85, "gap_is_direct": true, "least_direct_gap_eV": 2.85, "density_g_per_cm3": 5.31, "volume_Å3_per_atom": 30.8, "magnetic_order": "none", "formation_energy_with_spin_orbit_eV_per_atom": -0.948, "band_gap_with_spin_orbit_eV": 2.75, "least_direct_gap_with_spin_orbit_eV": 2.75, "dimensions_of_bonding": 2, "is_polar": false, "nearest_neighbours_Å": {"Cd–Br": 2.74, "Cd–I": 2.92}, "neighbours": {"Cd1": "5 Br (1 at 2.74, 2 at 2.81 and 2 at 2.83 Å) and 1 I at 2.92 Å [CdBr₅I octahedron]", "Cd2": "4 Br (2 at 2.77, 1 at 2.80 and 1 at 2.86 Å) and 2 I at 2.95 Å [CdBr₄I₂ octahedron, angles 87 to 95°]", "I": "3 Cd (1 at 2.92 and 2 at 2.95 Å)", "Br1": "3 Cd (1 at 2.80 and 2 at 2.81 Å)", "Br2": "3 Cd (2 at 2.77 and 1 at 2.86 Å)", "Br3": "3 Cd (1 at 2.74 and 2 at 2.83 Å)"}, "lowest_mixture_of_other_formulas": [{"formula": "CdBr2", "space_group": "P6_3mc", "share_of_atoms": 0.75, "formation_energy_eV_per_atom": -1.048, "structure_is_from": "the Materials Project"}, {"formula": "CdI2", "space_group": "P6_3mc", "share_of_atoms": 0.25, "formation_energy_eV_per_atom": -0.71, "structure_is_from": "the Materials Project"}], "energy_above_that_mixture_meV_per_atom": 8}, "structure": {"cell": {"a": 17.219, "b": 4.067, "c": 13.972, "beta": 130.93}, "sites": [["Cd", "4i", 0.2531, 0, 0.1275], ["Cd", "4i", 0.2432, 0, 0.6185], ["I", "4i", 0.1186, 0, 0.1865], ["Br", "4i", 0.1269, 0, 0.6933], ["Br", "4i", 0.3713, 0, 0.5556], ["Br", "4i", 0.3675, 0, 0.0554]], "relaxed_in": "r²SCAN+rVV10", "before_relaxation": {"source": "a calculated one from the Alexandria database", "space_group": "C2/m", "cell": {"a": 18.037, "b": 4.146, "c": 14.237, "beta": 127.86}, "sites": [["Cd", "4i", 0.2476, 0, 0.1226], ["Cd", "4i", 0.2519, 0, 0.6261], ["I", "4i", 0.1216, 0, 0.1912], ["Br", "4i", 0.1441, 0, 0.7093], ["Br", "4i", 0.3576, 0, 0.5374], ["Br", "4i", 0.3596, 0, 0.0486]]}}, "notes_on_the_results": {"notes": ["Through its 1 I and 5 Br, Cd1 shares edges with 6 Cd. Through its 2 I and 4 Br, Cd2 shares edges with 6 Cd.", "The strongest bonds, judged by their lengths, form layers, and the shortest contact between those is I–Br at 3.98 Å.", "No moments survive from a start with parallel spins.", "The band gap is direct, at Γ."]}, "run_times": {"relaxation_and_ground_state": ["The learned potential PET-MAD, first guess at the structure, which DFT may not use (12 atoms): 12 s on 4 vCPUs (AMD EPYC).", "r²SCAN+rVV10 single point, 2 runs (12 atoms): 11 s (20 k-points) and 28 s (36 k-points, spin-polarised) on 4 vCPUs (Intel Xeon).", "r²SCAN+rVV10 relaxation, 2 runs (12 atoms): 14 s (36 k-points, 7 steps) and 20 s (108 k-points, 2 steps) on 16 vCPUs (Intel Xeon).", "r²SCAN+rVV10 single point with band energies (12 atoms, 36 k-points, bands at 62 k-points): 5 s on 16 vCPUs (AMD EPYC).", "r²SCAN+rVV10 single point with band energies (12 atoms, 36 k-points, bands at 5 k-points): 15 s on 4 vCPUs (Intel Xeon).", "r²SCAN+rVV10+SOC single point with band energies (12 atoms, 20 k-points, bands at 9 k-points): 21 s on 16 vCPUs (Intel Xeon).", "Together these used 20 vCPU-minutes."]}}